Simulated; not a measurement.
{"formula": "Sr2EuCu2GaO7", "space_group": "Ima2", "property": "refractive index and optical absorption", "method": {"name": "r²SCAN by independent particles, moved to HSE06's gap, without excitons, local fields, phonons or spin–orbit coupling", "program": "dft", "known_error": "We have no test on magnets, and in our tests on 54 other crystals with direct gaps over 1.2 eV, it missed the refractive index measured below the gap by 3% on average."}, "notes": ["Spin–orbit coupling, which is left out, splits a partly filled f shell, and may change the gap and this spectrum markedly.", "HSE06 can hold up moments and open a false gap in a compound of more than divalent copper that is really a metal.", "The onsets share the error of HSE06's gap. In our tests on 44 magnetic insulators of 3d metals, HSE06 missed the measured gap, mostly an edge of absorption, by 0.7 eV on average, and was usually too wide.", "Coordinates of k are in the reciprocal axes of the conventional cell.", "The remaining notes are on the crystal's structure and ground state.", "r²SCAN puts Eu's filled 4f levels too high, which narrows the gap of a compound of divalent Eu or closes it, and its volume can be 5% too small. It also binds trivalent Eu too weakly, by about 0.6 eV for each Eu atom beyond its usual error, in our test against measurement.", "Beside the open 4f shell of trivalent Ce, Eu or Yb, the gap in r²SCAN usually opens at the 4f levels, and was 4 to 8 times too narrow in our tests on five oxides.", "r²SCAN can choose the wrong magnetic order, or give one to a crystal that really has none."], "caution": "Some of these results are doubtful; see the notes after them.", "structure": {"cell": {"a": 22.982, "b": 5.494, "c": 5.392}, "sites": [["Sr", "8c", 0.1516, 0.0158, 0], ["Eu", "4a", 0, 0, 0.0028], ["Cu", "8c", 0.0735, 0.5009, 0.0031], ["Ga", "4b", 0.25, 0.5701, 0.9616], ["O", "4b", 0.25, 0.6199, 0.6133], ["O", "8c", 0.0643, 0.2485, 0.2519], ["O", "8c", 0.067, 0.7502, 0.7536], ["O", "8c", 0.1766, 0.0436, 0.5255]], "relaxed_in": "r²SCAN", "starting_structure": "a calculated one from the Materials Project"}, "values": {"refractive_index_at_long_wavelengths": 2.22, "electronic_permittivity": 4.93, "refractive_index_at_589_nm": 2.45, "refractive_index_at_589_nm_by_polarisation": {"along a": 2.03, "along b": 2.65, "along c": 2.61}, "birefringence_at_long_wavelengths": 0.394, "birefringence_at_589_nm": 0.614, "abbe_number": null, "onset_of_direct_absorption_at_1_per_μm_eV": 2.61, "onset_above_band_gap_eV": 0.04, "onset_of_direct_absorption_at_10_per_μm_eV": 2.62, "direct_absorption_at_589_nm_per_μm": 0, "efficiency_of_an_ideal_solar_cell_0.5_μm_thick_by_direct_absorption_percent": 10.2}, "ground_state": {"method": "r²SCAN", "program": "dft", "energy_above_hull_meV_per_atom": 0, "magnetic_order": "ferrimagnetic"}, "notes_on_the_results": {"notes": ["Every transition is moved up by 2.29 eV, which makes the least direct gap 2.61 eV, as in HSE06. The band gap in HSE06 is 2.57 eV, and without phonons nothing is absorbed between the two.", "The transition across r²SCAN's least direct gap, at a point near k = (1, 0.46, 0), is weak: its Kane energy 2|p|²/m is 0.08 eV, as a mean over polarisations (0.02 along a, 0.22 along b and 0.00 along c). That is summed over the 2 transitions within about 0.03 eV of the lowest. The first transition at that point whose mean Kane energy is 1 eV or more lies 1.05 eV higher. But absorption is strong just above that gap, so the transition across the least direct gap doesn't describe the edge.", "Up to 10 eV, the mean ε₂, smoothed by 0.1 eV, has peaks of 3.4 at 2.7 eV, 10 at 3.7 eV and 2.7 at 7.3 eV.", "The mean index rises by 0.5323 from 656 to 486 nm, for an Abbe number of 2.7, which doesn't count, since the crystal absorbs at or near those wavelengths.", "Sunlight (AM1.5G) offers 5.4 mA/cm² above the band gap of 2.57 eV, of which a film 500 nm thick on a mirror, with no reflection at its front, absorbs 4.9. With only the radiative loss of a perfect absorber with that gap, a film's efficiency would be 10.2%. That is as uncertain as the absorption near the edge.", "The shift exceeds the gap that it corrects, so the strength of the absorption near the edge is uncertain. Where that absorption is strong, the index is uncertain too, even at long wavelengths. In a magnet one shift for all transitions is crude, and those within an ion's own shell, which colour many such crystals, are missing. Its magnetic order, with its orbitals, has less symmetry than the given structure, and so adds to any difference between polarisations. Domains, or warmth, would average that part out. r²SCAN misplaces the f levels of Eu, so the transitions from or to them are unreliable.", "The remaining notes are on the crystal's structure and ground state.", "Its Eu has a moment of about 6 μB, which marks it as trivalent, or nearly so. The real trivalent ion has no moment in its ground state, since its orbital moment, which is left out here, cancels its spin. r²SCAN also puts its one empty majority-spin 4f level at or just above the Fermi level, which closes any real gap or makes it far too narrow."]}, "run_times": {"this_property": ["HSE06 single point with band energies (26 atoms, 25 k-points, bands at 8 k-points, spin-polarised): 2.1 min on 16 vCPUs (AMD EPYC).", "r²SCAN single point with independent-particle optics (26 atoms, 120 k-points, 255 bands, k·p interpolation between the k-points, spin-polarised): 3.4 min on 16 vCPUs (AMD EPYC).", "r²SCAN single point with independent-particle optics (26 atoms, 120 k-points, 1 k-point for the optics, 74 empty bands, spin-polarised): 5.5 min on 16 vCPUs (AMD EPYC).", "Together these used 2.9 vCPU-hours."]}}